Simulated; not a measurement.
{"formula": "YRh7", "space_group": "Fm-3m", "property": "orbital make-up of the electronic states", "method": {"name": "r²SCAN, with Löwdin's projections of the states", "program": "our DFT code", "known_error": "In our tests on 61 crystals, our DFT code and VASP agreed within 0.05 eV on a centre and 1 point on a share nine times in ten, but another choice of orbitals often changes a share by 10 to 60% of itself, and typically moves a centre by 0.1 eV, or by 0.3 for an early metal's d and 0.7 for a metal's p."}, "notes": ["Our DFT code projects the states on free atoms' orbitals, made orthogonal by Löwdin's method, and our own script averages over energy, so counts and shares are approximate.", "A shell's centre is the mean energy of the middle 80% of its filled states, over all its element's atoms, and its marks are the means around their 10% and 90% points. Its count includes its share of the bonds, so a formally empty shell has one too.", "Energies are from the Fermi level, and states are counted down to −12 eV, or −17 for Y 4d. A shell may have gaps between its marks, so its centre is a mean and needn't be a level. Weight in a distant band can pull a mark far out, and the centre too.", "Densities of states are of both spins, and are converged to about 5%, except beside narrow peaks and in dips. Those at the Fermi level are averaged over about 0.1 eV, so beside a steep edge they take in its tail.", "The rest of the states lies in shells that aren't named, such as most elements' outer s, or in no orbital, as between the atoms. Most metals' empty p shells aren't projected on, so their neighbours' counts and shares take in part of that weight.", "The d shell of Y is wide enough to take in part of the neighbours' states, so its weight in the filled states and at the Fermi level can be too high."], "values": {"filled_shells": {"Y 4d": {"electrons_per_atom": 2.3, "centre_eV": -3.24, "lower_mark_eV": -5.0, "upper_mark_eV": -1.1}, "Rh 4d": {"electrons_per_atom": 8.2, "centre_eV": -2.71, "lower_mark_eV": -4.8, "upper_mark_eV": -0.7}}, "states_at_the_fermi_level_per_eV_per_atom": 0.87, "mean_states_per_eV_per_atom_in_ranges_from_the_fermi_level": {"−1.5 to 0 eV": 1.28, "−0.3 to 0 eV": 0.93, "0 to 0.3 eV": 0.97, "0 to 1.5 eV": 0.8}, "shares_at_the_fermi_level_percent": {"Rh 4d": 93, "Y 4d": 2, "the rest": 6}, "states_at_the_fermi_level_per_eV_per_atom_of_its_element": {"Y 4d": 0.11, "Rh 4d": 0.92}}, "structure": {"cell": {"a": 7.792}, "sites": [["Y", "4a", 0, 0, 0], ["Rh", "4b", 0.5, 0.5, 0.5], ["Rh", "24d", 0, 0.25, 0.25]], "relaxed_in": "r²SCAN", "starting_structure": "a calculated one from the Alexandria database"}, "ground_state": {"method": "r²SCAN", "program": "our DFT code", "energy_above_hull_meV_per_atom": 47, "magnetic_order": "none"}, "notes_on_the_results": {"notes": ["Within 1.5 eV of the Fermi level the density of states, per eV and atom and averaged over about 0.1 eV, is highest (1.65) at −1.40 eV. Within 1.5 eV of the Fermi level it is lowest (0.30) at +1.20 eV."]}, "run_times": {"this_property": ["Our DFT code, r²SCAN single point with density of states (8 atoms, 8×8×8 k-mesh, 15×15×15 k-mesh for the density of states): 23 s on 4 vCPUs (AMD EPYC)."]}}